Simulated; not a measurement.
{"formula": "Na3Mn2SbO6", "space_group": "C2/m", "property": "orbital make-up of the electronic states", "method": {"name": "r²SCAN+U (U = 1.7 eV on Mn), with Löwdin's projections of the states", "program": "our DFT code", "known_error": "In our tests on eleven compounds of Cr to Ni, VASP's U, which acts on other orbitals than our DFT code's, gave the d states 1 to 9 points more of the valence edge, in one made the lowest empty state another band's, and moved the d states' centre up by up to 0.4 eV and the anion's p down by up to 0.6 in the five where those were compared, while another choice of orbitals often changes a share by 10 to 60% of itself."}, "notes": ["Our DFT code projects the states on free atoms' orbitals, made orthogonal by Löwdin's method, and our own script averages over energy, so counts and shares are approximate.", "A shell's centre is the mean energy of the middle 80% of its filled states, over all its element's atoms, and its marks are the means around their 10% and 90% points. Its count includes its share of the bonds, so a formally empty shell has one too.", "What a shell has below the lowest energy that is counted, as in the 2s bands of N, O and F, is left out, so its count can be short.", "Energies are from the valence-band top, and states are counted down to −12 eV, or −17 for Sb 5s. A shell may have gaps between its marks, so its centre is a mean and needn't be a level. Weight in a distant band can pull a mark far out, and the centre too.", "The U lowers the filled states of the shell that it acts on and raises the empty ones, so these figures depend on its size.", "The shares of the highest filled and the lowest empty state are means over any states that are degenerate with them. Those within 0.3 eV can differ, since a flatter band nearby can outweigh that state.", "These states are calculated without spin–orbit coupling, which would split Sb 5p.", "The remaining notes are on the crystal's structure and ground state.", "In our tests on oxides of divalent Mn or Ni, the gap in r²SCAN with a U was mostly too narrow, by up to 1.8 eV.", "r²SCAN+U can choose the wrong magnetic order, or give one to a crystal that really has none."], "caution": "Some of these results are doubtful; see the notes after them.", "values": {"filled_shells": {"Mn 3d": {"electrons_per_atom": 5.2, "centre_eV": -2.47, "lower_mark_eV": -4.7, "upper_mark_eV": -0.2}, "Sb 5s": {"electrons_per_atom": 0.7, "centre_eV": -8.73, "lower_mark_eV": -8.8, "upper_mark_eV": -8.2}, "Sb 5p": {"electrons_per_atom": 1.1, "centre_eV": -5.65, "lower_mark_eV": -5.9, "upper_mark_eV": -4.0}, "O 2p": {"electrons_per_atom": 5.2, "centre_eV": -3.47, "lower_mark_eV": -5.8, "upper_mark_eV": -1.5}}, "shares_within_0.3_eV_of_the_valence_band_top_percent": {"Mn 3d": 49, "O 2p": 47, "Sb 5p": 1, "the rest": 3}, "shares_within_0.3_eV_of_the_conduction_band_bottom_percent": {"O 2p": 16, "Sb 5s": 11, "Mn 3d": 3, "the rest": 69}, "shares_of_the_highest_filled_state_percent": {"O 2p": 50, "Mn 3d": 48, "the rest": 2}, "shares_of_the_lowest_empty_state_percent": {"O 2p": 12, "Sb 5s": 11, "Mn 3d": 3, "the rest": 74}}, "structure": {"cell": {"a": 5.502, "b": 9.498, "c": 5.689, "beta": 109.13}, "sites": [["Na", "2a", 0, 0, 0], ["Na", "4g", 0, 0.3285, 0], ["Mn", "4h", 0, 0.1663, 0.5], ["Sb", "2d", 0, 0.5, 0.5], ["O", "4i", 0.2651, 0, 0.7063], ["O", "8j", 0.2224, 0.3471, 0.7102]], "relaxed_in": "r²SCAN+U (U = 1.7 eV on Mn)", "starting_structure": "a measured one from the Crystallography Open Database"}, "ground_state": {"method": "r²SCAN+U", "program": "our DFT code", "energy_above_hull_meV_per_atom": 0, "magnetic_order": "antiferromagnetic"}, "notes_on_the_results": {"notes": ["The rest of the states lies in shells that aren't named, such as most elements' outer s, or in no orbital, as between the atoms. At the conduction-band bottom it is so large that the named shells are a poor description. Most metals' empty p shells aren't projected on, so their neighbours' counts and shares take in part of that weight."]}, "run_times": {"this_property": ["Our DFT code, r²SCAN+U single point with density of states (12 atoms, 180 k-points, 1,584-point k-mesh for the density of states, spin-polarised): 96 s on 16 vCPUs (AMD EPYC)."]}}